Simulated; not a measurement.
{"formula": "KCu2UBr8", "space_group": "P-1", "property": "band gap", "method": {"name": "HSE06, without phonons or spin–orbit coupling", "program": "dft", "known_error": "We have no test on such magnets, and in our tests on four magnetic dioxides of actinides HSE06 missed the measured gap by 0.3 eV on average."}, "notes": ["The least direct gap is taken within one spin.", "HSE06's band edges were sought on its k-mesh, at points where the ground state's bands lie at or near their edges, and where its own levels pointed to a narrower gap. So a place that symmetry doesn't fix is usually taken from those bands, and is only rough.", "HSE06 with spin–orbit coupling isn't set up here for magnets.", "Spin–orbit coupling, which is left out, splits a partly filled f shell, and may change this gap markedly.", "Coordinates of k are in the reciprocal axes of the conventional cell.", "The remaining notes are on the crystal's structure and ground state.", "r²SCAN binds monovalent Cu in halides too weakly against divalent Cu and the metal, by 0.3 to 0.5 eV for each Cu atom in our tests against measurement. So it makes the real CuCl, CuBr and CuI unstable, and halides with less Cu too stable.", "The ground state's moments on uranium are the spins alone, without the orbital moments that spin–orbit coupling brings. The real moments on uranium, and their order, may be quite different, or they may vanish.", "An order of f orbitals can distort a crystal far more here than it really does.", "r²SCAN+U can choose the wrong magnetic order, or give one to a crystal that really has none."], "caution": "The crystal's structure or ground state is in some doubt; see the notes after the results.", "structure": {"cell": {"a": 6.624, "b": 6.711, "c": 9.678, "alpha": 85.86, "beta": 87.3, "gamma": 72.66}, "sites": [["K", "1a", 0, 0, 0], ["Cu", "2i", 0.3728, 0.2987, 0.2668], ["U", "1b", 0, 0, 0.5], ["Br", "2i", 0.2511, 0.7472, 0.7165], ["Br", "2i", 0.2529, 0.7825, 0.295], ["Br", "2i", 0.2543, 0.2675, 0.4999], ["Br", "2i", 0.2684, 0.3402, 0.0447]], "relaxed_in": "r²SCAN+U (U = 1 eV on uranium)", "starting_structure": "a calculated one from the Alexandria database"}, "values": {"band_gap_eV": 0.14, "gap_type": "indirect", "valence_top_at": "near k = (0.59, 0.32, 0.47)", "conduction_bottom_at": "near k = (0.12, 0.22, 0.5)", "least_direct_gap_eV": 0.19, "least_direct_gap_at": "near k = (−0.3, 0.39, 0.37)", "band_gap_with_spin_orbit_eV": null, "sizes_of_the_largest_moments_within_atomic_spheres_μB": {"U": 1.93, "Cu": 0.27, "Br": 0.11}}, "ground_state": {"method": "r²SCAN+U", "program": "dft", "energy_above_hull_meV_per_atom": 82, "band_gap_eV": 0.0, "band_gap_with_spin_orbit_eV": 0.0, "magnetic_order": "ferrimagnetic", "kind_of_order_is_decided_in_this_method": false}, "notes_on_the_results": {"notes": ["Both edges belong to the majority spin.", "The remaining notes are on the crystal's structure and ground state.", "The crystal's relaxation began in space group C2/m with 12 atoms in the primitive cell, and didn't keep that symmetry.", "The magnetic order is undecided, since no other order was obtained on this structure.", "The ground state's Fermi level lies about 0.2 eV below a gap of about 0.6 eV, with 1 hole between them for every 12 atoms.", "The crystal comes out as a metal with its U, which suits insulators: a U favours moments, and an order of charges or orbitals that would open a gap can be missed."]}, "run_times": {"this_property": ["HSE06 single point with band energies, 4 runs (12 atoms, 48 k-points, spin-polarised): from 23 min to 41 min (both of those: bands at 13 k-points) on 32 vCPUs (AMD EPYC), summing to 2.3 h.", "PBEsol+U single point, 2 runs (12 atoms, 8 k-points, spin-polarised): 6 to 72 s each on 4 vCPUs (AMD EPYC).", "PBEsol+U search for the lowest filling of the orbitals (12 atoms, 8 k-points, spin-polarised, light settings): 78 s on 4 vCPUs (AMD EPYC).", "Together these used 74 vCPU-hours."]}}